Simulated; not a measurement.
{"formula": "Sr3Zn4", "space_group": "Cmcm", "property": "optical response and colour of a metal", "method": {"name": "r²SCAN", "program": "dft", "known_error": "In our tests on 21 metals, its reflectance near 633 nm missed the measured one by 4 percentage points in the median, but by 19 to 28 in copper, TiN and AuAl₂, and in an earlier test by 38 in VN."}, "notes": ["The spectrum is that of independent particles, without local fields or spin–orbit coupling. The free electrons' damping isn't calculated, but taken as 0.1 eV. The transitions between bands are smeared by 0.1 eV, and their lifetimes, which would smooth peaks and dips, are left out.", "A reflectance is a flat surface's at normal incidence, and the colour is that of its mirror reflection in daylight. They and ε are means over polarisations. The film is free-standing and has that mean ε, and the sunlight is AM1.5G. The sphere is far smaller than the wavelength, and a value for a range is a mean over photon energy. The dip is the lowest clear local minimum from 390 to 750 nm, and its place is only rough.", "The lowest plasmon is taken as the first energy at which ε₁ rises through zero with an ε₂ under 2, or under 5 if that zero is sharp. The strongest peak of energy loss can lie far higher. Over 8 eV ε₁ often grazes zero, so the plasmon can be many eV wide, and another zero could have counted. Its energy hasn't been tested against measurement."], "caution": "The crystal's structure or ground state is in some doubt; see the notes after the results.", "structure": {"cell": {"a": 4.577, "b": 11.466, "c": 14.569}, "sites": [["Sr", "4c", 0, 0.0254, 0.25], ["Sr", "8f", 0, 0.263, 0.6045], ["Zn", "4a", 0, 0, 0], ["Zn", "4c", 0, 0.3314, 0.25], ["Zn", "8f", 0, 0.449, 0.0814]], "relaxed_in": "r²SCAN", "starting_structure": "a calculated one from the Alexandria database"}, "values": {"unscreened_plasma_energy_of_free_electrons_eV": 2.98, "least_unscreened_plasma_energy_over_polarisations_eV": 1.6, "polarisation_of_plasmon_and_onset": "along a", "lowest_plasmon_eV": 10.17, "interband_onset_eV": null, "reflectance_percent": {"450 nm": 60, "550 nm": 59, "633 nm": 64, "650 nm": 65}, "permittivity_at_633_nm": {"ε1": -8.9, "ε2": 13}, "dip_in_reflectance": {"wavelength_nm": 510, "reflectance_percent": 56}, "interband_ε2": {"0.5 eV": 73, "0.75 eV": 48, "1 eV": 31, "1.25 eV": 23, "1.5 eV": 22, "2 eV": 12, "3 eV": 5.8, "5 eV": 2.9}, "plasmonic_quality_−ε1/ε2_at_633_nm": 0.71, "colour_CIELAB": {"L*": 81, "a*": 4, "b*": 0, "C*": 4}, "sunlight_absorbed_by_an_opaque_piece_percent": 35, "daylight_through_a_10_nm_film_percent": 36, "width_of_hyperbolic_range_eV": 0.0, "absorption_of_a_small_sphere_in_water_um2_per_um3": {"400 to 700 nm": 27, "700 to 1350 nm": 5.6}, "mean_interband_ε2_from_800_to_2500_nm": 36}, "ground_state": {"method": "r²SCAN", "program": "dft", "energy_above_hull_meV_per_atom": 18, "magnetic_order": "none"}, "notes_on_the_results": {"notes": ["The free electrons' plasma energy is 2.98 eV (3.7 along a, 1.6 along b and 3.2 along c). The plasmon is given for light polarised along a, where the crystal conducts best. With the transitions between bands, the lowest plasmon lies at 10.17 eV, where that polarisation's ε₁ rises through zero and ε₂, with the free electrons' part, is 0.39.", "For light polarised along a, the ε₂ of the transitions between bands is already over 1 at 0.3 eV, the lowest energy that is looked at, so no onset is given. A clear window, in which it stays under 1 just above the plasmon, is looked for only where the plasmon lies under 5 eV.", "At 633 nm, depending on the polarisation, it reflects 60% along a, 63% along b and 69% along c, a contrast of 8 points by the unrounded values.", "The absorption of a small sphere of it in water has no strong, clear peak between 0.5 and 5 eV, but rises to 118 μm² per μm³ by 5 eV. The sphere's plasmon needs ε₁ near −3.5 and a small ε₂.", "From 0.3 eV, the lowest energy that is looked at, to 1.30 eV, ε₁ is negative for one polarisation and positive for another. But to count as hyperbolic it has to be larger in size than ε₂ in both, and no such range is 0.05 eV wide. Within that stretch it comes nearest at 0.47 eV, where ε is −101 + 97i along a, 21 + 57i along b and −30 + 104i along c.", "The remaining notes are on the crystal's structure and ground state.", "Another structure of this formula, one built by analogy with a form of Sr₃Ga₄, in space group Immm, lies 13 meV per atom below the crystal."]}, "run_times": {"this_property": ["r²SCAN single point with independent-particle optics (14 atoms, 160 k-points, 40-point k-mesh for the optics, 215 bands, k·p interpolation between the k-points): 2.2 min on 4 vCPUs (AMD EPYC)."]}}